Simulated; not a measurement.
{"formula": "Na2Li2NpO4", "space_group": "C2/m", "property": "effective masses", "method": {"name": "r²SCAN without spin–orbit coupling or phonons, as the bare bands' conductivity masses, averaged over each edge's carriers at 300 K", "program": "The DFT code and BoltzTraP2 26.3.1"}, "notes": ["A carrier's mass is the harmonic mean over directions.", "The distance to the next band is the least at one k-point, among the states within 0.1 eV of the edge.", "The masses are averaged over magnetic domains.", "The moments are held in their order, which a real crystal may have lost at 300 K. Another order, even of nearly the same energy, can halve or double a heavy mass.", "Values are capped at 50 mₑ. A heavier mass is only rough, and the interpolation's noise can make it far too light.", "In reality an actinide's 5f bands are much changed by spin–orbit coupling and by correlation, which are left out, so the figures for any edge that is made of them are only a rough guide.", "The remaining notes are on the crystal's structure and ground state.", "A partly filled 5f shell has several states in r²SCAN, and a calculation can end in one that is up to 0.1 eV per atom above the lowest, with another gap and another ranking of the magnetic orders.", "The ground state's moments on neptunium are the spins alone, without the orbital moments that spin–orbit coupling brings. The real moments on neptunium, and their order, may be quite different, or they may vanish.", "r²SCAN puts the filled 5f levels of neptunium too high and the empty ones too low, so the real gap may be much wider than r²SCAN's, as it was by 1.5 to 2 eV in our tests of three dioxides.", "With spin–orbit coupling a gap in r²SCAN is usually too narrow, so it needn't be nearer the real one than the gap without.", "r²SCAN can choose the wrong magnetic order, or give one to a crystal that really has none."], "caution": "Some of these results are doubtful; see the notes after them.", "values": {"electron_mass_mₑ": 5.6, "electron_masses_by_direction_mₑ": {"along b": 2.8, "at 6° from the normal to the ab plane": 7.0, "at 6° from a": 25}, "electron_density_of_states_mass_mₑ": 6.8, "effective_density_of_conduction_states_at_300_K_per_cm3": 4.4e+20, "distance_to_the_next_conduction_band_of_its_spin_eV": 0.2, "hole_mass_mₑ": 48, "hole_masses_by_direction_mₑ": {"at 4° from the normal to the bc plane": 39, "along b": 42, "at 4° from c": "over 50"}, "hole_density_of_states_mass_mₑ": 26, "effective_density_of_valence_states_at_300_K_per_cm3": 3.3e+21, "distance_to_the_next_valence_band_of_its_spin_eV": 0.0}, "structure": {"cell": {"a": 11.115, "b": 3.409, "c": 7.976, "beta": 127.66}, "sites": [["Na", "4i", 0.1731, 0, 0.7787], ["Li", "4i", 0.3431, 0, 0.6129], ["Np", "2a", 0, 0, 0], ["O", "4i", 0.2205, 0, 0.313], ["O", "4i", 0.4356, 0, 0.124]], "relaxed_in": "r²SCAN", "starting_structure": "a calculated one from the Alexandria database"}, "ground_state": {"method": "r²SCAN", "program": "dft", "energy_above_hull_meV_per_atom": 20, "magnetic_order": "antiferromagnetic"}, "notes_on_the_results": {"notes": ["Holes: 38.9 mₑ at 4° from the normal to the bc plane, 42.5 along b and 75 at 4° from c, with a harmonic mean of 47.9. Their density-of-states mass, with all bands and valleys, is 25.9 mₑ. At the edge's own wavevector, the next band of its spin lies 0.05 eV lower. Among the states within 0.1 eV of the edge, that vertical distance falls to zero.", "HSE06 puts a band edge in another valley, so the masses may differ from these.", "The gap of these bands, 1.43 eV, is well under HSE06's, 3.11, so their edges may be other states than the real ones, or have other shapes.", "The magnetic cell is twice as large as the crystal's primitive cell. That folds the bands, so the next band can be the same one, brought from another wavevector."], "on_the_method": {"known_error": "We have no test on magnets or on bands as narrow as its electrons' and holes', whose masses depend strongly on the functional, and whose real carriers often hop as small polarons."}}, "run_times": {"this_property": ["r²SCAN single point with band energies, 5 runs (18 atoms, 180 k-points, spin-polarised): from 49 s to 2.3 min (both of those: bands at 320 k-points) on 16 vCPUs, summing to 7.9 min.", "BoltzTraP2, band interpolation and Boltzmann transport (18 atoms, 12 bands, 420 irreducible k-points): 10 s on 4 vCPUs (AMD EPYC).", "Together these used 2.1 vCPU-hours."]}}